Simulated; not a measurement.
{"formula": "C10H10Fe2O6Se2Sn", "space_group": "P-1", "property": "relaxed structure and formation energy", "method": {"name": "r²SCAN+rVV10", "program": "dft", "known_error": "On molecular and organic crystals with hydrogen in our tests, none with a Hubbard U, it put 14 formation energies 0.1 eV per atom below their measured enthalpies, and made volumes 5% too small, on average. Its competing phases and elements may have used any of our builds. Put on one zero, their energies agreed within 0.13 meV per atom in nine of ten, but about one magnetic run in fifty ended in another state."}, "notes": ["The values with spin–orbit coupling rest on a further run, with no atom moved. All the others leave it out.", "The hull is built from a list of measured and predicted phases of these elements, in the same method. Most of those were relaxed by a learned potential and then loosely by DFT, which in a few left the potential's cell as it was.", "In our tests the cohesive energies of 22 transition metals missed by 0.4 eV per atom on average, and a compound carries its elements' errors in proportion.", "The formation energy leaves out zero-point energy, which matters with so much hydrogen.", "The cohesive energy is relative to free atoms, and not to free molecules.", "An organic compound can lie far above the hull and still keep, since its bonds change only over high barriers.", "The groups are judged by their atoms' distances, and leave out bonds to metals.", "A label such as Fe1 counts that element's sites, in the structure's order.", "Our list of phases has no other structure of this formula, so none was compared.", "In a crystal of molecules, the gap in r²SCAN+rVV10 was typically 35 to 45% narrower than by G₀W₀ in our tests."], "values": {"formation_energy_eV_per_atom": -0.346, "energy_above_hull_meV_per_atom": 330, "cohesive_energy_eV_per_atom": 4.74, "band_gap_eV": 2.44, "gap_is_direct": false, "least_direct_gap_eV": 2.48, "density_g_per_cm3": 2.53, "volume_Å3_per_atom": 12.99, "magnetic_order": "none", "formation_energy_with_spin_orbit_eV_per_atom": -0.345, "band_gap_with_spin_orbit_eV": 2.43, "least_direct_gap_with_spin_orbit_eV": 2.47, "covalent_groups_of_non_metals_per_formula_unit": {"CH3": 2, "CH2Se": 2, "CO": 6}, "dimensions_of_bonding": 0, "is_polar": false, "nearest_neighbours_Å": {"H–C": 1.09, "C–O": 1.15, "Fe–C": 1.76, "C–Se": 1.96, "Sn–C": 2.14}, "neighbours": {"Fe1 and Fe2": "3 C at 1.76 to 1.77 Å, 2 Se at 2.37 to 2.39 Å and 1 Fe at 2.56 Å", "Sn": "4 C (1 at 2.14, 2 at 2.15 and 1 at 2.16 Å) [SnC₄ tetrahedron, angles 106 to 117°]", "H1, H2, H3, H4, H5, H6, H7, H8, H9 and H10": "1 C at 1.09 Å", "C1, C2, C3, C6, C7 and C10": "1 O at 1.15 Å and 1 Fe at 1.76 to 1.77 Å (O–C–Fe 178 to 179°)", "C4 and C9": "3 H at 1.09 Å and 1 Sn at 2.14 to 2.15 Å", "C5 and C8": "2 H at 1.09 Å (107 to 108° apart), 1 Se at 1.96 Å and 1 Sn at 2.15 to 2.16 Å (Se–C–Sn 122 to 124°)", "O1, O2, O3, O4, O5 and O6": "1 C at 1.15 Å", "Se1 and Se2": "1 C at 1.96 Å and 2 Fe at 2.37 to 2.39 Å"}, "lowest_mixture_of_other_formulas": [{"formula": "H2O", "space_group": "R-3", "share_of_atoms": 0.336, "formation_energy_eV_per_atom": -1.067, "structure_is_from": "the Materials Project"}, {"formula": "C", "share_of_atoms": 0.298}, {"formula": "CH4", "space_group": "I-43m", "share_of_atoms": 0.124, "formation_energy_eV_per_atom": -0.258, "structure_is_from": "the Materials Project"}, {"formula": "Fe4Se5", "space_group": "P4/n", "share_of_atoms": 0.116, "formation_energy_eV_per_atom": -0.396, "structure_is_from": "our own calculations"}, {"formula": "SnO2", "space_group": "P4_2/mnm", "share_of_atoms": 0.097, "formation_energy_eV_per_atom": -1.953, "structure_is_from": "the Materials Project"}, {"formula": "Fe3O4", "space_group": "Fd-3m", "share_of_atoms": 0.03, "formation_energy_eV_per_atom": -1.677, "structure_is_from": "the Materials Project"}], "energy_above_that_mixture_meV_per_atom": 330}, "structure": {"cell": {"a": 8.969, "b": 9.793, "c": 10.21, "alpha": 64.36, "beta": 85.19, "gamma": 88.19}, "sites": [["Fe", "2i", 0.0601, 0.1566, 0.1377], ["Fe", "2i", 0.3273, 0.2582, 0.0979], ["Sn", "2i", 0.3248, 0.7684, 0.4167], ["H", "2i", 0.0454, 0.6529, 0.4671], ["H", "2i", 0.159, 0.5216, 0.5995], ["H", "2i", 0.1699, 0.5349, 0.4196], ["H", "2i", 0.1505, 0.9105, 0.5492], ["H", "2i", 0.3359, 0.9732, 0.5303], ["H", "2i", 0.3377, 0.7805, 0.1458], ["H", "2i", 0.3804, 0.2127, 0.5537], ["H", "2i", 0.4246, 0.4045, 0.5023], ["H", "2i", 0.485, 0.8917, 0.1548], ["H", "2i", 0.4722, 0.3236, 0.3791], ["C", "2i", 0.0063, 0.2248, 0.9579], ["C", "2i", 0.0423, 0.6972, 0.8409], ["C", "2i", 0.0627, -0.0017, 0.7679], ["C", "2i", 0.1545, 0.5985, 0.4848], ["C", "2i", 0.2501, 0.949, 0.4733], ["C", "2i", 0.3026, 0.4305, 0.1119], ["C", "2i", 0.3582, 0.3526, 0.9068], ["C", "2i", 0.366, 0.8643, 0.1836], ["C", "2i", 0.4628, 0.3019, 0.4935], ["C", "2i", 0.4893, 0.791, 0.8512], ["O", "2i", 0.0296, 0.7263, 0.1589], ["O", "2i", 0.1079, 0.6003, 0.8284], ["O", "2i", 0.1419, 0.0992, 0.7038], ["O", "2i", 0.2877, 0.544, 0.1193], ["O", "2i", 0.3701, 0.8257, 0.816], ["O", "2i", 0.3801, 0.4127, 0.7823], ["Se", "2i", 0.192, 0.1501, 0.3322], ["Se", "2i", 0.2665, 0.0479, 0.0537]], "relaxed_in": "r²SCAN+rVV10", "before_relaxation": {"source": "a measured one from the Crystallography Open Database", "space_group": "P-1", "cell": {"a": 9.108, "b": 9.938, "c": 10.429, "alpha": 64.18, "beta": 84.86, "gamma": 88.36}, "sites": [["Fe", "2i", 0.063, 0.1526, 0.1426], ["Fe", "2i", 0.3264, 0.2552, 0.1051], ["Sn", "2i", 0.3232, 0.7734, 0.4108], ["H", "2i", 0.069, 0.639, 0.468], ["H", "2i", 0.159, 0.543, 0.58], ["H", "2i", 0.173, 0.543, 0.429], ["H", "2i", 0.176, 0.91, 0.536], ["H", "2i", 0.318, 0.97, 0.517], ["H", "2i", 0.329, 0.796, 0.153], ["H", "2i", 0.403, 0.211, 0.547], ["H", "2i", 0.434, 0.383, 0.52], ["H", "2i", 0.458, 0.886, 0.154], ["H", "2i", 0.47, 0.334, 0.407], ["C", "2i", 0.0094, 0.2233, 0.9626], ["C", "2i", 0.0407, 0.7015, 0.8363], ["C", "2i", 0.0633, 0.0032, 0.7653], ["C", "2i", 0.1589, 0.6024, 0.4827], ["C", "2i", 0.2484, 0.9461, 0.4692], ["C", "2i", 0.3024, 0.4267, 0.1215], ["C", "2i", 0.3566, 0.3557, 0.9145], ["C", "2i", 0.3615, 0.8661, 0.1829], ["C", "2i", 0.4682, 0.2977, 0.505], ["C", "2i", 0.4877, 0.7912, 0.8472], ["O", "2i", 0.0253, 0.7275, 0.1508], ["O", "2i", 0.1049, 0.6061, 0.8263], ["O", "2i", 0.1427, 0.1016, 0.704], ["O", "2i", 0.2877, 0.5372, 0.1301], ["O", "2i", 0.3711, 0.8233, 0.8156], ["O", "2i", 0.3754, 0.4191, 0.7931], ["Se", "2i", 0.191, 0.1445, 0.3335], ["Se", "2i", 0.2678, 0.0508, 0.0576]]}}, "measured": ["Measured at 133 K: a = 9.108 Å, b = 9.938 Å, c = 10.429 Å, α = 64.18°, β = 84.86° and γ = 88.36° (Abul-Futouh et al., Dalton transactions, 2017; COD 7041938). The relaxed volume is 4.8% smaller. In the measured cell, the relaxed fractional coordinates put every atom but H within 0.16 Å of its measured place, and every H within 0.35 Å. A measured place of H is often rough, above all where it was found with X-rays, which hardly see H and put it too near the atom that it is bonded to."], "notes_on_the_results": {"notes": ["DFT reaches this structure both by itself and after a learned potential has taken the relaxation's first steps. No distortion of lower symmetry was looked for, except any that an order of spins or orbitals brings, so the crystal may be unstable against one.", "The strongest bonds, judged by their lengths, form separate Fe₂SnH₁₀C₁₀O₆Se₂ groups, and the shortest contact between those is H–H at 2.32 Å. Between atoms other than H it is O–O at 2.97 Å.", "The formation energy is relative to ferromagnetic bcc Fe, grey Sn, H₂ molecules, graphite, O₂ molecules and trigonal Se.", "No moments survive from a start with parallel spins.", "The band gap is indirect, from a point near k = (−0.4, 0.54, 0.23) to Γ. The least direct gap lies at a point near k = (0.11, 0.12, −0.23). Here k is in the reciprocal axes of the conventional cell."]}, "run_times": {"relaxation_and_ground_state": ["The learned potential PET-OMat, first guess at the structure, which DFT may not use (62 atoms): 46 s on 4 vCPUs (Intel Xeon).", "r²SCAN+rVV10 single point, 3 runs (62 atoms): from 12 s (8 k-points) to 46 s (18 k-points, spin-polarised) on 16 vCPUs (Intel Xeon), summing to 1.7 min.", "r²SCAN+rVV10 relaxation, 4 runs (62 atoms): from 22 s (8 k-points, 9 steps) to 72 s (12 k-points, 15 steps) on 16 vCPUs, summing to 2.7 min.", "r²SCAN+rVV10 single point with band energies, 3 runs (62 atoms, 18 k-points): from 23 s (bands at 15 k-points) to 48 s (bands at 69 k-points) on 16 vCPUs (Intel Xeon), summing to 1.9 min.", "r²SCAN+rVV10+SOC single point with band energies (62 atoms, 8 k-points, bands at 14 k-points): 89 s on 16 vCPUs (Intel Xeon).", "Together these used 2.1 vCPU-hours."]}}